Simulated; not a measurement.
{"formula": "Cu2Ge0.267Sn0.733Te3", "space_group": "Imm2", "property": "random alloy", "of": {"alloy": "Cu2Ge1-xSnxTe3", "x": 0.733}, "method": {"name": "r²SCAN+rVV10 on a special quasirandom cell of 90 atoms, at 0 K and without the entropy of mixing", "program": "The DFT code, and icet 4.0 for the arrangement", "known_error": "We have no test on such alloys, and in our tests on six alloys of two metals, the mixing energy missed the measured or fitted one by 17 meV per atom on average, and by 48 in Cu–Au."}, "notes": ["In our tests two codes' mixing energies differed by up to 1.3 meV per atom, which here would be 0.04 eV in the interaction parameter.", "Neither end member was found to have moments, and the cell was calculated without spin.", "The cell holds only 4 Ge atoms, so it is a rough stand-in for a random alloy.", "The distances are means over each shared site's 4 nearest atoms.", "The formation energy is relative to fcc Cu, grey Sn, diamond Ge and trigonal Te.", "Our list of phases has no other structure of this formula, so none was compared."], "values": {"mixing_energy_meV_per_atom": 1.6, "interaction_parameter_eV_per_shared_site": 0.05, "formation_energy_eV_per_atom": -0.134, "density_g_per_cm3": 6.16, "volume_Å3_per_atom": 27.71, "volume_above_vegards_law_percent": -0.1, "mean_nearest_neighbour_distances_Å": {"Ge–Te": 2.67, "Sn–Te": 2.81}}, "structure": {"cell": {"a": 4.316, "b": 12.828, "c": 6.006}, "sites": [["Cu", "4d", 0, 0.3307, 0], [{"Ge": 0.267, "Sn": 0.733}, "2a", 0, 0, 0.0272], ["Te", "2b", 0, 0.5, 0.2267], ["Te", "4d", 0, 0.1783, 0.275]], "relaxed_in": "r²SCAN+rVV10", "starting_structure": "one between the relaxed Cu2GeTe3 and Cu2SnTe3, both begun in the structure of Cu2GeTe3, which is a calculated one from the Materials Project"}, "ground_state": {"method": "r²SCAN+rVV10", "program": "dft", "energy_above_hull_meV_per_atom": 21}, "notes_on_the_results": {"notes": ["Among measured and predicted phases the hull is of Cu5Sn2Te7 (C2), Cu3GeTe4 (I-42m) and SnTe (Fm-3m), and lies 19 meV per atom below the end members in this structure, from which the mixing energy is taken.", "The mixing energy takes the end members on the cell's own k-points, and would be 1.5 meV per atom with them on their usual meshes. In our tests on small cells of metals, the k-points left errors of up to 4 meV per atom in the mixing energy.", "The structure is the supercell's average, in Cu2GeTe3's symmetry, and the atoms lie up to 0.14 Å from its sites. A learned potential took the relaxation's first steps, and DFT finished it."]}, "run_times": {"this_property": ["r²SCAN+rVV10 single point, 12 runs (6 atoms): from 13 s (192 k-points, light settings) to 1.7 min (192 k-points, spin-polarised, light settings) on 4 vCPUs (Intel Xeon), summing to 9.2 min.", "r²SCAN+rVV10 single point (90 atoms, 48 k-points): 37 min on 32 vCPUs (AMD EPYC).", "r²SCAN+rVV10 single point, 2 runs (6 atoms, 720 k-points): 34 to 46 s each on 16 vCPUs.", "r²SCAN+rVV10 relaxation, 3 runs (5 steps): from 35 s (6 atoms, 240 k-points) to 30 min (90 atoms, 2×2×2 k-mesh) on 16 vCPUs, summing to 31 min.", "r²SCAN+rVV10 single point with band energies, 4 runs (6 atoms): from 17 s (320 k-points, bands at 233 k-points) to 61 s (243 k-points, bands at 712 k-points) on 16 vCPUs (Intel Xeon), summing to 2.2 min.", "r²SCAN+rVV10 single point with band energies, 4 runs (6 atoms): from 24 s (15 k-points, bands at 5 k-points) to 45 s (243 k-points, bands at 15 k-points) on 4 vCPUs (Intel Xeon), summing to 2.1 min.", "r²SCAN+rVV10 single point with density of states (6 atoms, 135 k-points, 1,080-point k-mesh for the density of states): 25 s on 16 vCPUs (Intel Xeon).", "r²SCAN+rVV10+SOC single point with density of states (6 atoms, 135 k-points, 1,080-point k-mesh for the density of states): 74 s on 16 vCPUs (Intel Xeon).", "r²SCAN+rVV10+SOC single point with band energies (6 atoms, 135 k-points, bands at 11 k-points): 46 s on 16 vCPUs (Intel Xeon).", "r²SCAN+rVV10+SOC single point with band energies (6 atoms, 15 k-points, bands at 5 k-points): 82 s on 4 vCPUs (Intel Xeon).", "The learned potential PET-MAD, first guess at the structure, which DFT may not use (6 atoms): 16 s on 4 vCPUs (AMD EPYC).", "The learned potential PET-MAD, relaxations of the shaken end members, with the choice of their supercell (90 atoms): 58 s on 4 vCPUs (AMD EPYC).", "HSE06 single point with band energies, 3 runs (6 atoms, bands at 5 k-points): from 2.0 min to 2.5 min (both of those: 135 k-points) on 16 vCPUs, summing to 6.5 min.", "icet and the learned potential PET-MAD, search for a special quasirandom structure, and its relaxation to start DFT from (90 atoms): 50 s on 4 vCPUs (AMD EPYC).", "Together these used 32 vCPU-hours.", "Of these, the runs added for a random alloy's supercell used 32 vCPU-hours.", "Its runs, timed or not, include those on its pure end members."]}}